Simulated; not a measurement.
{"material": "amorphous Sn₀.₆Zn₀.₄O₁.₆ on Si", "family": "amorphous insulators on silicon, germanium and other cubic channels", "design": {"channel": "Si", "host": "Sn", "guest": "Zn", "share": 0.4, "nitrogen": 0}, "what": "one periodic stack of amorphous Sn₀.₆Zn₀.₄O₁.₆ and Si(001), with two interfaces", "formula": "Sn30Zn20O96Si88", "method": "A stack is periodic, with two abrupt interfaces on Si(001), and has no native oxide, interlayer, hydrogen or fixed charge. The insulator has just enough extra anions to take the electrons of the faces' cut bonds. The insulator was melted and quenched between the faces by the learned potential PET-MAD, with every mass set to 25 u, under restraints that keep the channel whole, its back bonds free of anions, the anions apart and the film unpolarised. Then r²SCAN relaxed it for up to about eight steps at one k-point, with the channel's inner planes held, and lined up the two sides by the potentials at their atoms. The insulator's edges are medians over 6 cells of the glass alone, which PET-MAD quenched and r²SCAN relaxed. They are from PBE0 with 1/ε∞ of exact exchange, in one snapshot of PET-MAD's zero-point and 300 K vibrations. The channel's edges are HSE06's at r²SCAN's lattice, with the valence edge raised as spin–orbit coupling raises r²SCAN's. The code is our DFT code, but for the channel's lattice and spin–orbit shift and the glass's ε∞, which are VASP's.", "check_against_measurements": {"summary": "This method failed its check, against internal photoemission from one group on 12 channels and photoemission from seven groups on silicon. Between channels, a change in the insulator's conduction edge over the channel's valence edge was 0.68 eV off (root mean square), where 0.5 was allowed and predicting no change gives 0.70. A change of insulator was 0.69 eV off for electrons, against 0.64, and 0.87 for holes, against 0.92. Without silica, both were about twice as far off as predicting no change. Against internal photoemission, the conduction edges of insulators other than silica lay 0.5 eV too low on silicon, on average, and 0.5 eV too high on germanium. Barriers for holes were 0.7 eV too high on average, and Al₂O₃'s and HfO₂'s on silicon 0.9 to 2.3 eV too high. Nine of the alloy channels weren't compared, SiGe among them. The channel's gap, which the barrier for electrons subtracts, is unchecked, as are the density, the permittivity and the bonds.", "properties": {}}, "caveats": ["The potential feels no long-range field, and it sets where the ions near the interface end up, and so the interface's dipole. Melting eight pairs again in r²SCAN moved their mean barriers by up to 0.7 eV, and the standard errors leave that out.", "A stack has a gap if r²SCAN gives it over 0.3 eV at its one k-point. The others are averaged in, and the mean is unsound if they are the majority.", "By our own rule, a cell is partly crystallised if its cations' strongest Bragg peak is over half a perfect crystal's. Glassy ones have 0.15 to 0.4 of it, and some lie between.", "The hybrid's gaps of these glasses can miss those of real films by about 2 eV either way. Silica's is 9.9 eV against a measured 8.9 (Afanas'ev and Stesmans, 2000)."], "this_stack": {"electron_barrier_ev": null, "hole_barrier_ev": null, "r2scan_gap_at_one_k_point_ev": 0.26}, "mean_of_all_stacks": {"electron_barrier_ev": null, "hole_barrier_ev": null, "percent_with_a_gap": 0.0}, "partly_crystallised": false, "strongest_bragg_peak_of_the_cations": 0.293, "mean_atom_of_the_channel_faces": {"bonds_to_insulator_anions": 2.25, "bonds_to_insulator_cations": 0.0, "bonds_along_the_face": 0.0, "share_with_under_four_bonds": 0.0}, "largest_force_left_ev_angstrom": 0.11, "quench_ps": 14.1, "structure_from_learned_potential": {"lattice_angstrom": [[10.88, 0.0, 0.0], [0.0, 10.88, 0.0], [0.0, 0.0, 31.924]], "sites_fractional": [["Si", 0.0313, 0.0168, 0.4306], ["Si", 0.2249, 0.2374, 0.4243], ["Si", 0.0133, 0.5149, 0.4225], ["Si", 0.2315, 0.7117, 0.4287], ["Si", 0.5058, 0.9979, 0.4309], ["Si", 0.731, 0.1753, 0.4455], ["Si", 0.5299, 0.519, 0.4316], ["Si", 0.7277, 0.7391, 0.424], ["Si", 0.1209, 0.3753, 0.3804], ["Si", 0.3752, 0.1244, 0.3852], ["Si", 0.1338, 0.8701, 0.3871], ["Si", 0.3805, 0.6148, 0.3848], ["Si", 0.6128, 0.3879, 0.3809], ["Si", 0.8704, 0.1201, 0.3889], ["Si", 0.6166, 0.8767, 0.3817], ["Si", 0.8737, 0.6309, 0.3829], ["Si", 0.9922, 0.2453, 0.3421], ["Si", 0.2512, 0.9995, 0.3423], ["Si", 0.0024, 0.7552, 0.3418], ["Si", 0.252, 0.4978, 0.3404], ["Si", 0.4965, 0.249, 0.3416], ["Si", 0.7505, 0.9995, 0.342], ["Si", 0.4962, 0.7464, 0.3408], ["Si", 0.7517, 0.5015, 0.341], ["Si", 0.125, 0.125, 0.2982], ["Si", 0.375, 0.375, 0.2982], ["Si", 0.125, 0.625, 0.2982], ["Si", 0.375, 0.875, 0.2982], ["Si", 0.625, 0.125, 0.2982], ["Si", 0.875, 0.375, 0.2982], ["Si", 0.625, 0.625, 0.2982], ["Si", 0.875, 0.875, 0.2982], ["Si", 0.0, 0.0, 0.2556], ["Si", 0.25, 0.25, 0.2556], ["Si", 0.0, 0.5, 0.2556], ["Si", 0.25, 0.75, 0.2556], ["Si", 0.5, 0.0, 0.2556], ["Si", 0.75, 0.25, 0.2556], ["Si", 0.5, 0.5, 0.2556], ["Si", 0.75, 0.75, 0.2556], ["Si", 0.125, 0.375, 0.213], ["Si", 0.375, 0.125, 0.213], ["Si", 0.125, 0.875, 0.213], ["Si", 0.375, 0.625, 0.213], ["Si", 0.625, 0.375, 0.213], ["Si", 0.875, 0.125, 0.213], ["Si", 0.625, 0.875, 0.213], ["Si", 0.875, 0.625, 0.213], ["Si", 0.0, 0.25, 0.1704], ["Si", 0.25, 0.0, 0.1704], ["Si", 0.0, 0.75, 0.1704], ["Si", 0.25, 0.5, 0.1704], ["Si", 0.5, 0.25, 0.1704], ["Si", 0.75, 0.0, 0.1704], ["Si", 0.5, 0.75, 0.1704], ["Si", 0.75, 0.5, 0.1704], ["Si", 0.125, 0.125, 0.1278], ["Si", 0.375, 0.375, 0.1278], ["Si", 0.125, 0.625, 0.1278], ["Si", 0.375, 0.875, 0.1278], ["Si", 0.625, 0.125, 0.1278], ["Si", 0.875, 0.375, 0.1278], ["Si", 0.625, 0.625, 0.1278], ["Si", 0.875, 0.875, 0.1278], ["Si", 0.9985, 0.0002, 0.0844], ["Si", 0.2474, 0.2529, 0.0842], ["Si", 0.005, 0.4967, 0.0846], ["Si", 0.249, 0.748, 0.0838], ["Si", 0.5066, 0.9951, 0.0848], ["Si", 0.7483, 0.2544, 0.0863], ["Si", 0.4984, 0.5031, 0.0842], ["Si", 0.7546, 0.7528, 0.0804], ["Si", 0.1299, 0.38, 0.0392], ["Si", 0.3776, 0.1233, 0.0459], ["Si", 0.1226, 0.8742, 0.0429], ["Si", 0.3766, 0.6254, 0.0396], ["Si", 0.6307, 0.3841, 0.0429], ["Si", 0.8699, 0.1297, 0.0442], ["Si", 0.6331, 0.8827, 0.0357], ["Si", 0.8892, 0.6223, 0.0394], ["Si", 0.9712, 0.2722, 0.0007], ["Si", 0.266, 0.9862, 0.0025], ["Si", 0.0127, 0.6541, 0.978], ["Si", 0.2606, 0.5259, 0.9817], ["Si", 0.5185, 0.2377, 0.005], ["Si", 0.7341, 0.0448, 0.9918], ["Si", 0.4781, 0.7801, 0.9954], ["Si", 0.77, 0.4877, 0.9951], ["O", 0.8584, 0.3254, 0.7309], ["Sn", 0.1763, 0.403, 0.6731], ["Sn", 0.077, 0.904, 0.743], ["O", 0.4527, 0.6655, 0.8682], ["Sn", 0.4341, 0.3086, 0.6053], ["Sn", 0.9404, 0.4896, 0.7523], ["Sn", 0.9289, 0.7619, 0.5729], ["O", 0.7037, 0.7768, 0.7002], ["O", 0.2401, 0.8634, 0.9059], ["O", 0.363, 0.9175, 0.5462], ["O", 0.8601, 0.3688, 0.9888], ["O", 0.371, 0.8855, 0.9898], ["Zn", 0.6705, 0.1048, 0.6137], ["O", 0.8813, 0.2303, 0.6514], ["O", 0.7457, 0.705, 0.5813], ["O", 0.5968, 0.124, 0.4308], ["Sn", 0.9407, 0.4745, 0.5233], ["O", 0.2643, 0.6347, 0.8046], ["Zn", 0.3318, 0.7134, 0.9121], ["O", 0.2682, 0.4069, 0.8703], ["O", 0.3658, 0.5498, 0.9444], ["Zn", 0.3198, 0.6514, 0.7486], ["Sn", 0.6927, 0.0295, 0.8148], ["Zn", 0.4801, 0.5702, 0.5468], ["O", 0.5875, 0.188, 0.8243], ["O", 0.5946, 0.4142, 0.7151], ["Sn", 0.9241, 0.2707, 0.5926], ["Sn", 0.0729, 0.1274, 0.6523], ["Sn", 0.7469, 0.3235, 0.6833], ["Zn", 0.2683, 0.8105, 0.5843], ["O", 0.0501, 0.0271, 0.891], ["O", 0.1184, 0.6152, 0.4346], ["O", 0.7354, 0.5007, 0.6592], ["O", 0.7492, 0.226, 0.5734], ["O", 0.9821, 0.0404, 0.772], ["O", 0.7153, 0.31, 0.4658], ["Sn", 0.0479, 0.0032, 0.5383], ["O", 0.9776, 0.2786, 0.5306], ["O", 0.747, 0.482, 0.5253], ["O", 0.106, 0.2951, 0.6214], ["O", 0.012, 0.9664, 0.4774], ["O", 0.0266, 0.2935, 0.8807], ["Sn", 0.3773, 0.3593, 0.9182], ["Zn", 0.458, 0.1102, 0.8554], ["O", 0.9518, 0.7675, 0.9504], ["O", 0.7878, 0.0924, 0.4832], ["O", 0.9403, 0.5223, 0.865], ["O", 0.4715, 0.4298, 0.7997], ["O", 0.0964, 0.8389, 0.561], ["Zn", 0.573, 0.5915, 0.9183], ["O", 0.2149, 0.0626, 0.9635], ["O", 0.1632, 0.629, 0.8862], ["O", 0.5553, 0.7132, 0.5204], ["Zn", 0.2198, 0.5415, 0.577], ["Zn", 0.2691, 0.1438, 0.7156], ["Sn", 0.1048, 0.6903, 0.6718], ["O", 0.2054, 0.7611, 0.7204], ["O", 0.1754, 0.5524, 0.635], ["O", 0.2851, 0.4763, 0.7247], ["O", 0.3247, 0.3544, 0.5563], ["O", 0.7847, 0.2664, 0.8906], ["O", 0.7333, 0.5575, 0.9511], ["O", 0.9888, 0.3517, 0.794], ["Zn", 0.9927, 0.9717, 0.8313], ["Sn", 0.1039, 0.4544, 0.8999], ["Sn", 0.7282, 0.9412, 0.5086], ["O", 0.2011, 0.4044, 0.9536], ["Zn", 0.5433, 0.1044, 0.7088], ["O", 0.1207, 0.136, 0.435], ["O", 0.7725, 0.7938, 0.4699], ["O", 0.6178, 0.1402, 0.9846], ["O", 0.4883, 0.1399, 0.6025], ["Sn", 0.6209, 0.3699, 0.8352], ["O", 0.04, 0.5182, 0.6987], ["O", 0.3549, 0.3542, 0.6575], ["O", 0.9497, 0.7456, 0.635], ["O", 0.9799, 0.5439, 0.9434], ["O", 0.4871, 0.4749, 0.4777], ["O", 0.6277, 0.1988, 0.6663], ["O", 0.9043, 0.4553, 0.5873], ["Zn", 0.2975, 0.9297, 0.7991], ["O", 0.845, 0.0576, 0.8475], ["O", 0.3393, 0.6565, 0.5634], ["O", 0.9626, 0.774, 0.8653], ["O", 0.4499, 0.3293, 0.9735], ["O", 0.953, 0.448, 0.4619], ["O", 0.3756, 0.1769, 0.9056], ["O", 0.2891, 0.7166, 0.4752], ["Sn", 0.6623, 0.5918, 0.7108], ["O", 0.7421, 0.9435, 0.6336], ["Sn", 0.8821, 0.3556, 0.8461], ["O", 0.1633, 0.6448, 0.9794], ["O", 0.2537, 0.3004, 0.4708], ["O", 0.7751, 0.5615, 0.7561], ["Sn", 0.6643, 0.3173, 0.5273], ["O", 0.4757, 0.9386, 0.6991], ["O", 0.5191, 0.2088, 0.5175], ["O", 0.1195, 0.8595, 0.8057], ["O", 0.6895, 0.8343, 0.7981], ["O", 0.5615, 0.4261, 0.576], ["O", 0.4479, 0.8382, 0.7933], ["O", 0.6936, 0.684, 0.8793], ["Sn", 0.6035, 0.8248, 0.6063], ["Zn", 0.7252, 0.6581, 0.5126], ["Zn", 0.4111, 0.3276, 0.4956], ["O", 0.9876, 0.9954, 0.6862], ["O", 0.8743, 0.9207, 0.5459], ["Zn", 0.3621, 0.5295, 0.838], ["O", 0.1924, 0.1132, 0.5332], ["O", 0.0076, 0.6281, 0.7823], ["O", 0.8038, 0.0259, 0.9477], ["O", 0.2184, 0.808, 0.641], ["Zn", 0.464, 0.0605, 0.5494], ["O", 0.2391, 0.9904, 0.7438], ["O", 0.5109, 0.7396, 0.9487], ["O", 0.5054, 0.6696, 0.7315], ["Sn", 0.8594, 0.654, 0.9027], ["O", 0.116, 0.2461, 0.7062], ["O", 0.0038, 0.1988, 0.9589], ["O", 0.6517, 0.0267, 0.7526], ["O", 0.9681, 0.7761, 0.7141], ["Zn", 0.3072, 0.9066, 0.6816], ["O", 0.2435, 0.0706, 0.6596], ["O", 0.5664, 0.9404, 0.478], ["Sn", 0.2378, 0.0491, 0.9017], ["Sn", 0.4325, 0.3824, 0.7404], ["Sn", 0.5709, 0.8502, 0.7442], ["Sn", 0.1012, 0.6842, 0.8292], ["Zn", 0.7423, 0.5277, 0.5984], ["O", 0.5317, 0.4228, 0.8888], ["O", 0.5754, 0.9647, 0.8601], ["Zn", 0.9842, 0.2069, 0.753], ["O", 0.6262, 0.9653, 0.5604], ["O", 0.3754, 0.93, 0.4455], ["O", 0.2952, 0.0504, 0.842], ["Zn", 0.0663, 0.8435, 0.9108], ["O", 0.4185, 0.2049, 0.7371], ["O", 0.6339, 0.6262, 0.4387], ["O", 0.996, 0.0908, 0.5937], ["Sn", 0.1658, 0.2901, 0.5297], ["Sn", 0.5675, 0.7865, 0.8437], ["Sn", 0.8541, 0.8657, 0.6746], ["O", 0.9206, 0.6566, 0.5229], ["Sn", 0.4198, 0.823, 0.4975], ["Sn", 0.905, 0.1393, 0.9099], ["O", 0.125, 0.4707, 0.5329]]}, "structure_after_r2scan": {"lattice_angstrom": [[10.88, 0.0, 0.0], [0.0, 10.88, 0.0], [0.0, 0.0, 31.924]], "sites_fractional": [["Si", 0.03, 0.0207, 0.4315], ["Si", 0.2276, 0.2347, 0.4233], ["Si", 0.0123, 0.5146, 0.4246], ["Si", 0.2316, 0.7078, 0.429], ["Si", 0.4986, 0.0072, 0.4286], ["Si", 0.7233, 0.184, 0.4486], ["Si", 0.5268, 0.5164, 0.4272], ["Si", 0.7259, 0.7345, 0.4263], ["Si", 0.1209, 0.3768, 0.3824], ["Si", 0.3728, 0.1256, 0.3821], ["Si", 0.1317, 0.8703, 0.388], ["Si", 0.3784, 0.6171, 0.3829], ["Si", 0.6209, 0.3785, 0.3804], ["Si", 0.866, 0.1261, 0.3899], ["Si", 0.6188, 0.8784, 0.3845], ["Si", 0.8741, 0.6311, 0.3848], ["Si", 0.993, 0.2473, 0.3428], ["Si", 0.2478, 0.9973, 0.3417], ["Si", 0.0017, 0.7539, 0.3424], ["Si", 0.2501, 0.4964, 0.3403], ["Si", 0.4974, 0.2495, 0.3405], ["Si", 0.7501, 0.0003, 0.3429], ["Si", 0.4992, 0.7499, 0.3412], ["Si", 0.7535, 0.5023, 0.3415], ["Si", 0.125, 0.125, 0.2982], ["Si", 0.375, 0.375, 0.2982], ["Si", 0.125, 0.625, 0.2982], ["Si", 0.375, 0.875, 0.2982], ["Si", 0.625, 0.125, 0.2982], ["Si", 0.875, 0.375, 0.2982], ["Si", 0.625, 0.625, 0.2982], ["Si", 0.875, 0.875, 0.2982], ["Si", 0.0, 0.0, 0.2556], ["Si", 0.25, 0.25, 0.2556], ["Si", 0.0, 0.5, 0.2556], ["Si", 0.25, 0.75, 0.2556], ["Si", 0.5, 0.0, 0.2556], ["Si", 0.75, 0.25, 0.2556], ["Si", 0.5, 0.5, 0.2556], ["Si", 0.75, 0.75, 0.2556], ["Si", 0.125, 0.375, 0.213], ["Si", 0.375, 0.125, 0.213], ["Si", 0.125, 0.875, 0.213], ["Si", 0.375, 0.625, 0.213], ["Si", 0.625, 0.375, 0.213], ["Si", 0.875, 0.125, 0.213], ["Si", 0.625, 0.875, 0.213], ["Si", 0.875, 0.625, 0.213], ["Si", 0.0, 0.25, 0.1704], ["Si", 0.25, 0.0, 0.1704], ["Si", 0.0, 0.75, 0.1704], ["Si", 0.25, 0.5, 0.1704], ["Si", 0.5, 0.25, 0.1704], ["Si", 0.75, 0.0, 0.1704], ["Si", 0.5, 0.75, 0.1704], ["Si", 0.75, 0.5, 0.1704], ["Si", 0.125, 0.125, 0.1278], ["Si", 0.375, 0.375, 0.1278], ["Si", 0.125, 0.625, 0.1278], ["Si", 0.375, 0.875, 0.1278], ["Si", 0.625, 0.125, 0.1278], ["Si", 0.875, 0.375, 0.1278], ["Si", 0.625, 0.625, 0.1278], ["Si", 0.875, 0.875, 0.1278], ["Si", 0.9956, 0.0006, 0.0854], ["Si", 0.2479, 0.2515, 0.0843], ["Si", 0.007, 0.4942, 0.0847], ["Si", 0.2532, 0.7411, 0.0844], ["Si", 0.5078, 0.9927, 0.0847], ["Si", 0.749, 0.2533, 0.0867], ["Si", 0.4983, 0.5027, 0.0846], ["Si", 0.7546, 0.7512, 0.081], ["Si", 0.1317, 0.3775, 0.0382], ["Si", 0.379, 0.1227, 0.0468], ["Si", 0.1339, 0.8816, 0.048], ["Si", 0.3772, 0.6209, 0.039], ["Si", 0.6268, 0.3799, 0.044], ["Si", 0.8695, 0.1269, 0.0447], ["Si", 0.6333, 0.8775, 0.0355], ["Si", 0.8848, 0.6163, 0.041], ["Si", 0.9705, 0.2687, 0.0028], ["Si", 0.2713, 0.9837, 0.004], ["Si", 0.0045, 0.6395, 0.9797], ["Si", 0.2517, 0.5116, 0.9859], ["Si", 0.5204, 0.2329, 0.0056], ["Si", 0.7343, 0.0383, 0.9948], ["Si", 0.4779, 0.7738, 0.9968], ["Si", 0.7665, 0.4806, 0.9976], ["O", 0.8504, 0.3151, 0.7305], ["Sn", 0.1707, 0.3902, 0.6791], ["Sn", 0.0701, 0.8909, 0.7448], ["O", 0.4412, 0.655, 0.8698], ["Sn", 0.4388, 0.2887, 0.615], ["Sn", 0.9293, 0.4786, 0.7537], ["Sn", 0.929, 0.7582, 0.5713], ["O", 0.7019, 0.7681, 0.7023], ["O", 0.2269, 0.8477, 0.9101], ["O", 0.3619, 0.9072, 0.5486], ["O", 0.8556, 0.3615, 0.9911], ["O", 0.3735, 0.8825, 0.9905], ["Zn", 0.675, 0.0949, 0.6161], ["O", 0.872, 0.2171, 0.6508], ["O", 0.7447, 0.7002, 0.5794], ["O", 0.5752, 0.1456, 0.4386], ["Sn", 0.951, 0.4626, 0.5251], ["O", 0.2549, 0.6291, 0.8066], ["Zn", 0.321, 0.6979, 0.9154], ["O", 0.2597, 0.3944, 0.8704], ["O", 0.3565, 0.5378, 0.9467], ["Zn", 0.3133, 0.6417, 0.7509], ["Sn", 0.6857, 0.0164, 0.8172], ["Zn", 0.4041, 0.577, 0.5146], ["O", 0.5798, 0.1745, 0.8266], ["O", 0.5869, 0.4091, 0.7119], ["Sn", 0.9325, 0.2576, 0.5933], ["Sn", 0.0731, 0.1158, 0.6559], ["Sn", 0.7431, 0.3182, 0.6816], ["Zn", 0.2642, 0.7875, 0.5823], ["O", 0.0425, 0.0158, 0.8928], ["O", 0.1194, 0.6128, 0.4387], ["O", 0.7436, 0.499, 0.6607], ["O", 0.7613, 0.2011, 0.5725], ["O", 0.9719, 0.0278, 0.7726], ["O", 0.7025, 0.3088, 0.4753], ["Sn", 0.0528, 0.002, 0.5386], ["O", 0.997, 0.2678, 0.5327], ["O", 0.7439, 0.4757, 0.5331], ["O", 0.1017, 0.2852, 0.6291], ["O", 0.0132, 0.9662, 0.4782], ["O", 0.019, 0.2783, 0.8809], ["Sn", 0.3671, 0.3499, 0.9195], ["Zn", 0.4516, 0.0973, 0.8584], ["O", 0.9408, 0.7533, 0.953], ["O", 0.785, 0.0858, 0.4803], ["O", 0.9273, 0.5058, 0.867], ["O", 0.4673, 0.4207, 0.7981], ["O", 0.0963, 0.8365, 0.561], ["Zn", 0.5622, 0.5797, 0.9206], ["O", 0.2098, 0.0537, 0.9653], ["O", 0.1534, 0.6128, 0.8873], ["O", 0.5363, 0.7056, 0.5158], ["Zn", 0.2285, 0.5073, 0.5835], ["Zn", 0.2677, 0.1275, 0.7209], ["Sn", 0.1016, 0.6787, 0.6721], ["O", 0.201, 0.7503, 0.7207], ["O", 0.1805, 0.5368, 0.6403], ["O", 0.2758, 0.4656, 0.7298], ["O", 0.3118, 0.3407, 0.5728], ["O", 0.7778, 0.2551, 0.8938], ["O", 0.7266, 0.5459, 0.9526], ["O", 0.9726, 0.339, 0.7955], ["Zn", 0.9875, 0.9679, 0.8325], ["Sn", 0.0957, 0.439, 0.9012], ["Sn", 0.7294, 0.9373, 0.5082], ["O", 0.1958, 0.3904, 0.9531], ["Zn", 0.54, 0.0925, 0.7112], ["O", 0.1206, 0.1385, 0.437], ["O", 0.768, 0.7804, 0.4741], ["O", 0.6202, 0.1351, 0.9861], ["O", 0.4883, 0.118, 0.6077], ["Sn", 0.6086, 0.3572, 0.8353], ["O", 0.0323, 0.5071, 0.7012], ["O", 0.3544, 0.3345, 0.6675], ["O", 0.9476, 0.7365, 0.634], ["O", 0.9739, 0.5295, 0.9448], ["O", 0.4714, 0.4627, 0.4716], ["O", 0.6233, 0.1893, 0.6689], ["O", 0.913, 0.4415, 0.5886], ["Zn", 0.2898, 0.9093, 0.8019], ["O", 0.8386, 0.0535, 0.8479], ["O", 0.3304, 0.6322, 0.5636], ["O", 0.9517, 0.7576, 0.8682], ["O", 0.4543, 0.3209, 0.9723], ["O", 0.9492, 0.4437, 0.4633], ["O", 0.3644, 0.1666, 0.9067], ["O", 0.3024, 0.7158, 0.4742], ["Sn", 0.6572, 0.5845, 0.711], ["O", 0.7371, 0.9302, 0.634], ["Sn", 0.8707, 0.3399, 0.8481], ["O", 0.1544, 0.6332, 0.9819], ["O", 0.2813, 0.2834, 0.4697], ["O", 0.7638, 0.5495, 0.7578], ["Sn", 0.6555, 0.3118, 0.5381], ["O", 0.4688, 0.9279, 0.7022], ["O", 0.5062, 0.2112, 0.5248], ["O", 0.1064, 0.847, 0.8078], ["O", 0.6828, 0.8209, 0.8005], ["O", 0.5814, 0.3883, 0.5925], ["O", 0.4429, 0.8229, 0.7953], ["O", 0.6847, 0.6676, 0.8801], ["Sn", 0.5986, 0.8137, 0.6037], ["Zn", 0.7045, 0.6436, 0.5156], ["Zn", 0.4653, 0.2757, 0.4705], ["O", 0.9826, 0.9834, 0.6871], ["O", 0.8754, 0.9204, 0.5463], ["Zn", 0.3533, 0.5177, 0.8383], ["O", 0.2034, 0.1043, 0.5337], ["O", 0.9987, 0.6144, 0.7843], ["O", 0.8051, 0.016, 0.9505], ["O", 0.2163, 0.7936, 0.6403], ["Zn", 0.4532, 0.057, 0.5532], ["O", 0.2309, 0.9766, 0.7483], ["O", 0.5069, 0.7304, 0.9497], ["O", 0.5004, 0.6605, 0.7322], ["Sn", 0.8493, 0.6377, 0.9053], ["O", 0.1126, 0.2309, 0.7116], ["O", 0.0038, 0.199, 0.9599], ["O", 0.6466, 0.0142, 0.755], ["O", 0.9639, 0.7639, 0.7142], ["Zn", 0.3054, 0.8909, 0.6813], ["O", 0.2417, 0.0567, 0.6642], ["O", 0.5705, 0.9423, 0.4752], ["Sn", 0.2309, 0.0328, 0.9042], ["Sn", 0.4273, 0.3695, 0.7379], ["Sn", 0.5659, 0.8387, 0.7464], ["Sn", 0.0898, 0.6723, 0.8316], ["Zn", 0.7475, 0.5198, 0.5991], ["O", 0.5197, 0.4128, 0.8878], ["O", 0.5701, 0.9508, 0.8626], ["Zn", 0.9734, 0.195, 0.7546], ["O", 0.6215, 0.9521, 0.5587], ["O", 0.3684, 0.951, 0.4486], ["O", 0.2923, 0.0275, 0.8454], ["Zn", 0.0518, 0.8326, 0.9136], ["O", 0.4176, 0.1914, 0.7417], ["O", 0.6319, 0.6191, 0.4386], ["O", 0.0067, 0.081, 0.5958], ["Sn", 0.1913, 0.2828, 0.5279], ["Sn", 0.56, 0.7728, 0.8461], ["Sn", 0.8507, 0.8534, 0.6743], ["O", 0.9325, 0.643, 0.525], ["Sn", 0.4239, 0.8397, 0.496], ["Sn", 0.9023, 0.132, 0.9133], ["O", 0.1399, 0.4604, 0.5307]]}, "definitions": "The barrier for holes is the channel's valence edge less the insulator's, and that for electrons is the insulator's conduction edge less the channel's. By our own rule, the glass's valence edge passes over one filled level for every 20 anions, which in oxides usually puts it 0.2 to 0.7 eV under the highest, and with nitrogen can put it further. Its conduction edge passes over up to as many empty levels that are spread over fewer than ten atoms.", "notes_on_the_results": {"why_null": "Most of this design's stacks have no gap, so charge can cross their interfaces and pin the line-up. The mean barriers are left null, as are those of each stack with no gap."}, "run_times": ["r²SCAN and HSE06 on the channel's crystal in our DFT code (8 atoms): 26 s on 16 vCPUs (Intel Xeon).", "melt, quench and vibrations of the glass with PET-MAD, 6 runs (117 atoms): 1,052 to 2,542 s each on 4 vCPUs (AMD EPYC, Intel Xeon).", "r²SCAN relaxation of the glass in our DFT code, 6 runs (117 atoms): 129 to 874 s each on 16 vCPUs (AMD EPYC, Intel Xeon).", "levels of the glass in our DFT code, once with HSE06 and twice with dielectric-dependent PBE0, 6 runs (117 atoms): 450 to 841 s each on 16 vCPUs (AMD EPYC, Intel Xeon).", "melt and quench of the insulator on the channel with PET-MAD, 10 runs (234 atoms): 573 to 1,590 s each on 16 vCPUs (AMD EPYC, Intel Xeon).", "r²SCAN relaxation of the stack in our DFT code, 10 runs (234 atoms): 119 to 229 s each on 16 vCPUs (AMD EPYC, Intel Xeon)."]}